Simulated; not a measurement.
{"formula": "Co2MnSi", "space_group": "Fm-3m", "property": "dilute substitutional solute", "of": {"solute": "Ca"}, "method": {"name": "r²SCAN supercell, relaxed in a fixed cell and corrected for its strain", "program": "dft", "known_error": "In pure non-magnetic metals, plain r²SCAN missed 22 measured heats of solution by 0.13 eV on average and up to 0.5, 32 changes of volume by 0.6 Å³ and up to 3.8, with transition metals' the worst, and 18 bindings with a vacancy by 0.07 eV and up to 0.2, and all three heats at saturation were 0.3 to 0.7 eV too high; no compound was checked; no magnet was checked in this functional."}, "notes": ["One atom of Ca took the place of one of Mn or Si or Co in a ferromagnetic supercell of 64 atoms that repeats every 9.7 Å, and the atoms were relaxed in the fixed cell. Each of three unlike sites was calculated.", "No site between the atoms was calculated. Each relaxation kept its starting symmetry, so a lower form with less would have been missed. Zero-point motion and the entropy of vibrations are left out.", "The remaining notes are on the crystal's structure and ground state.", "r²SCAN can give a metal moments that are too large, or that the real one lacks, and can choose the wrong order."], "structure": {"cell": {"a": 5.584}, "sites": [["Co", "8c", 0.25, 0.25, 0.25], ["Mn", "4a", 0, 0, 0], ["Si", "4b", 0.5, 0.5, 0.5]], "relaxed_in": "r²SCAN", "starting_structure": "a calculated one from the Materials Project"}, "values": {"replaces": "Mn", "heat_of_solution_from_its_element_eV": 2.1, "chemical_potential_of_the_replaced_atom_for_that_heat_from_its_element_eV": -1.0, "heat_of_solution_at_saturation_eV": 2.6, "change_of_volume_Å3_per_solute_atom": 8.4, "solute_moment_μB": -0.1}, "ground_state": {"method": "r²SCAN", "program": "dft", "energy_above_hull_meV_per_atom": 0, "magnetic_order": "ferromagnetic"}, "notes_on_the_results": {"notes": ["Its heat of solution on Mn is 2.10 eV, counted from fcc Ca (space group Fm-3m). That is for the growth of the host that favours the solute most, with a chemical potential, counted from the element at 0 K, of −1.00 eV for Mn, in equilibrium with elemental Co and solid CoSi from the Materials Project. It would be 3.74 eV on Si and 4.13 eV on Co, in the growth that favours each. So those differences aren't site preferences. In a growth in which the host is poorest in Mn, the Ca prefers the site of Mn to that of Si by 2.19 eV. In a growth in which the host is poorest in Si, the Ca prefers the site of Mn to that of Si by 1.08 eV. In a growth in which the host is poorest in Co, the Ca prefers the site of Mn to that of Co by 1.45 eV. At saturation the heat on Mn is 2.60 eV, with chemical potentials, counted from the elements at 0 K, of −0.18 eV for Ca and −0.68 eV for Mn, in equilibrium with elemental Co, solid Ca₂Si from the Materials Project and solid CaCo₂Si₂ from the Materials Project. The higher that is, the less dissolves.", "Relaxing moves the nearest atoms: 8 Co by 0.09 Å outwards on average; 6 Si by 0.05 Å outwards on average. By the cell's stress and the host's bulk modulus, each atom of Ca would swell the crystal by 8.4 Å³, or 77% of a mean atom's volume. For the fixed cell's strain, 0.05 eV has been taken off its energy there. For so large a misfit, larger cells changed the heats by up to 0.2 eV in our tests. The Ca has a moment of 0.12 μB, against the host's. It changes the crystal's net moment by −5.00 μB."]}, "run_times": {"this_property": ["Choice of a supercell: 2 s on 16 vCPUs (Intel Xeon).", "r²SCAN single point, 3 runs (4 atoms, 3,456 k-points, spin-polarised): 6 to 8 s each on 4 vCPUs (AMD EPYC), summing to 21 s.", "r²SCAN single point, 3 runs (64 atoms, 6×6×6 k-mesh, spin-polarised): 74 s to 2.4 min each on 16 vCPUs (AMD EPYC), summing to 4.9 min.", "r²SCAN relaxation in a fixed cell, 6 runs (64 atoms, 3×3×3 k-mesh, spin-polarised): from 31 s to 65 s (both of those: 4 steps) on 16 vCPUs (AMD EPYC), summing to 4.6 min.", "Together these used 2.6 vCPU-hours.", "Its runs, timed or not, include those on the perfect crystal, but not any shared ones behind its elements' energies and its competing phases."]}}